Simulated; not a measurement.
{"property": "binding energies and charge levels of a defect pair", "host": "Hf₀.₅Zr₀.₅O₂ in hafnia's polar orthorhombic form, with Hf and Zr in alternate (001) planes", "formula": "HfZrO4", "space_group": "Pc", "defect": "Mg on a site of Hf next to Ti on a site of Hf", "symbol": "Mg_Hf–Ti_Hf", "method": "The defects' values and the gaps are calculated by DFT, and not measured. The main ones are the hybrid HSE06's, with PBE0's and r²SCAN's beside them where those were obtained. The program is the DFT code, a plane-wave PAW code, at 420 eV, with one mean-value k-point in each supercell. In every functional the cell is held at r²SCAN's lattice, and the host's sites and the distances between them are r²SCAN's. At each charge r²SCAN relaxed many starts in the small cell (sites, bonds made or broken, spins and random moves), and the best of those in the main cell. HSE06 then relaxed the best few at the charges that might be stable, with further starts where a carrier might settle on one atom. PBE0, whose gap is wider, relaxed HSE06's lowest states again. Charged cells have Kumagai and Oba's correction (Phys. Rev. B 89, 195205), by our own code, with the static permittivity. Band edges are the perfect crystal's in the same functional, a hybrid's from a coarse mesh plus r²SCAN's change to a fine one, and they aren't shifted to the measured gap. As a check of the size, r²SCAN's lowest structures were relaxed again in the large cell. There is no spin–orbit coupling, dispersion term or vibrational energy. Each run's spin is collinear and fixed. Open shells with no net spin were tried only on dangling bonds in a covalent crystal, or where some moments had turned over by themselves. Holes on separate anions were mostly tried only with parallel spins, so their net spin is undecided.", "known_error": "Against 60 measured levels of pairs, most of them in Si and none a deep one in an oxide, this method's HSE06 missed by 0.09 eV on average and by at most 0.42, so close levels or spins may be in the wrong order, and 14 of the 60 came out metastable or at or beyond a band's edge. Against 18 measured binding energies HSE06 missed by 0.21 eV on average and by at most 0.74, nearly always binding too strongly. Other functionals' values weren't checked against measurements. Levels in wide-gap oxides and nitrides are probably less sure, since they move with the share of exact exchange. The large cell moved about 95% of r²SCAN's levels and bindings by 0.09 eV or less, though it tends to move a layered host's further. Searching 61 defects again, with three times the random moves, found a lower state in HSE06 for 5 of them, by 0.2 to 0.5 eV, and at 7 of 183 stable charges.", "definitions": "The two parts are nearest neighbours of their kinds of site, and an interstitial lies beside its partner or on an atom beside it. A binding energy is the separate parts' energy less the pair's, so it's positive where they attract. At a fixed charge the parts share it in the cheapest way that their counted states allow, which may leave a hole (h⁺) or an electron (e⁻) to the crystal. At a given Fermi level each has its own stable charge, and electrons come and go at that level. A neutral defect is the lowest of its neutral state and its charged ones with their carriers given to the crystal, at the band's edge or self-trapped. Each charge has the lowest sites, shape and spin that were found for it, so a level may join states on unlike sites. Levels are thermodynamic. Stable charges, structures and unlabelled values are HSE06's. A level at or just beyond an edge is of a localised state, and may lie inside the real gap, above all where HSE06's is too narrow. Another functional's values are for the same charges, from its own valence band, and may lie outside its own gap. They're left out where no such state was obtained in it, or its lowest isn't counted. A state isn't counted if a carrier has over 30% of its weight spread on the far half of the atoms, so shallow, hydrogen-like levels are missing, and such a donor or acceptor shows as charged across the gap. Nor is one in which the host breaks down at an extreme charge, by joining its anions with more holes than the parts bring or by further atoms leaving their sites, though most that have a milder charge's shape do count, as do most pairs with v_O at +2. Such states weren't searched in full. A state's energy is its cell's less the perfect cell's, with its electrons exchanged at the valence band's top and no reservoir for its atoms. Its nearest atoms are in Å from its middle. An atom's moment is the spin in its share of the cell, which can be a neighbour's dangling bond's. A small v is a vacancy.", "notes_with_values_in_HSE06_unless_they_name_another_method": ["At charges of +5 and above the search is much less sure in this polar host. In HSE06, like defects in polar HfO₂ and Hf₀.₅Zr₀.₅O₂ differed there by up to 2 eV.", "Some of these results are doubtful; see the notes after them."], "band_gap_eV": {"HSE06": 5.58, "PBE0": 6.35, "r2SCAN": 4.47}, "binding_energies": {"at_fixed_charge": [{"reaction": "Mg_Hf(+1) + Ti_Hf(+1) → Mg_Hf–Ti_Hf(+2)", "binding_eV": {"HSE06": 0.3, "r2SCAN": 0.32, "r2SCAN_in_the_large_cell": 0.33}}, {"reaction": "Mg_Hf(+1) + Ti_Hf(0) → Mg_Hf–Ti_Hf(+1)", "binding_eV": {"HSE06": 0.36, "r2SCAN": 0.41, "r2SCAN_in_the_large_cell": 0.37}}, {"reaction": "Mg_Hf(0) + Ti_Hf(0) → Mg_Hf–Ti_Hf(0)", "binding_eV": {"HSE06": 0.37, "PBE0": 0.38, "r2SCAN": 0.39, "r2SCAN_in_the_large_cell": 0.38}}, {"reaction": "Mg_Hf(-2) + Ti_Hf(0) → Mg_Hf–Ti_Hf(-2)", "binding_eV": {"HSE06": 0.2, "PBE0": 0.2, "r2SCAN": 0.17, "r2SCAN_in_the_large_cell": 0.15}}, {"reaction": "Mg_Hf(-2) + Ti_Hf(-1) → Mg_Hf–Ti_Hf(-3)", "binding_eV": {"HSE06": -0.22, "PBE0": -0.22, "r2SCAN": -0.23, "r2SCAN_in_the_large_cell": -0.27}}, {"reaction": "Mg_Hf(-2) + Ti_Hf(-2) → Mg_Hf–Ti_Hf(-4)", "binding_eV": {"HSE06": -0.51, "PBE0": -0.52, "r2SCAN": -0.5, "r2SCAN_in_the_large_cell": -0.57}}], "by_fermi_level_in_HSE06": [{"fermi_level": "the host's own trapped hole's", "reaction": "Mg_Hf(+1) + Ti_Hf(+2) + e⁻ → Mg_Hf–Ti_Hf(+2)", "doubt": "Undecided, since in HSE06 it would move by -1.1 eV with the rearranged states that aren't counted.", "binding_eV": {"HSE06": 0.22}}, {"fermi_level": "mid-gap", "reaction": "Mg_Hf(-2) + Ti_Hf(0) → Mg_Hf–Ti_Hf(-2)", "binding_eV": {"HSE06": 0.2}}, {"fermi_level": "the conduction band's bottom", "reaction": "Mg_Hf(-2) + Ti_Hf(-2) → Mg_Hf–Ti_Hf(-4)", "binding_eV": {"HSE06": -0.51}}], "between_neutral_defects_in_HSE06": {"binding_eV": {"HSE06": 0.37}, "with_their_carriers_in_the_crystal": []}}, "stable_charges_in_HSE06": [2, 1, 0, -2, -3, -4], "charge_transition_levels": [{"transition": "(+2/+1)", "above_valence_band_eV": {"HSE06": 0.47, "PBE0": 0.85, "r2SCAN": -0.15, "r2SCAN_in_the_large_cell": -0.1}, "below_conduction_band_in_HSE06_eV": 5.11}, {"transition": "(+1/0)", "above_valence_band_eV": {"HSE06": 0.78, "PBE0": 1.16, "r2SCAN": 0.14, "r2SCAN_in_the_large_cell": 0.16}, "below_conduction_band_in_HSE06_eV": 4.81}, {"transition": "(0/-2)", "above_valence_band_eV": {"HSE06": 1.13, "PBE0": 1.52, "r2SCAN": 0.32, "r2SCAN_in_the_large_cell": 0.3}, "below_conduction_band_in_HSE06_eV": 4.45}, {"transition": "(-2/-3)", "above_valence_band_eV": {"HSE06": 4.12, "PBE0": 4.5, "r2SCAN": 3.69, "r2SCAN_in_the_large_cell": 3.72}, "below_conduction_band_in_HSE06_eV": 1.47}, {"transition": "(-3/-4)", "above_valence_band_eV": {"HSE06": 5.38, "PBE0": 5.78, "r2SCAN": 4.51, "r2SCAN_in_the_large_cell": 4.52}, "below_conduction_band_in_HSE06_eV": 0.21}], "levels_of_metastable_charges_between": [{"transition": "(0/-1)", "above_valence_band_eV": {"HSE06": 1.2, "r2SCAN": 0.26}, "below_conduction_band_in_HSE06_eV": 4.38}, {"transition": "(-1/-2)", "above_valence_band_eV": {"HSE06": 1.06, "r2SCAN": 0.37}, "below_conduction_band_in_HSE06_eV": 4.53}], "parts_alone": {"Mg_Hf": {"stable_charges_in_HSE06": [1, 0, -1, -2], "charge_transition_levels": [{"transition": "(+1/0)", "above_valence_band_eV": {"HSE06": 0.79, "r2SCAN": 0.12, "r2SCAN_in_the_large_cell": 0.16}, "below_conduction_band_in_HSE06_eV": 4.79}, {"transition": "(0/-1)", "above_valence_band_eV": {"HSE06": 1.01, "PBE0": 1.39, "r2SCAN": 0.01, "r2SCAN_in_the_large_cell": -0.02}, "below_conduction_band_in_HSE06_eV": 4.57}, {"transition": "(-1/-2)", "above_valence_band_eV": {"HSE06": 1.07, "PBE0": 1.46, "r2SCAN": 0.4, "r2SCAN_in_the_large_cell": 0.38}, "below_conduction_band_in_HSE06_eV": 4.51}]}, "Ti_Hf": {"stable_charges_in_HSE06": [2, 1, 0, -1, -2], "charge_transition_levels": [{"transition": "(+2/+1)", "above_valence_band_eV": {"HSE06": 0.42, "PBE0": 0.81, "r2SCAN": -0.24, "r2SCAN_in_the_large_cell": -0.24}, "below_conduction_band_in_HSE06_eV": 5.16}, {"transition": "(+1/0)", "above_valence_band_eV": {"HSE06": 0.53, "PBE0": 0.91, "r2SCAN": -0.06, "r2SCAN_in_the_large_cell": -0.06}, "below_conduction_band_in_HSE06_eV": 5.05}, {"transition": "(0/-1)", "above_valence_band_eV": {"HSE06": 3.7, "PBE0": 4.08, "r2SCAN": 3.3, "r2SCAN_in_the_large_cell": 3.29}, "below_conduction_band_in_HSE06_eV": 1.88}, {"transition": "(-1/-2)", "above_valence_band_eV": {"HSE06": 5.09, "PBE0": 5.48, "r2SCAN": 4.23, "r2SCAN_in_the_large_cell": 4.23}, "below_conduction_band_in_HSE06_eV": 0.5}]}}, "states": [{"method": "HSE06", "charge": 2, "stable_for_fermi_levels_eV": [0.0, 0.47], "net_spin_μB": 2, "structure": "One Mg lies on a 7-fold site of Hf, with 7 O at 2.01 to 2.32 Å. One Ti lies on a 7-fold site of Hf, with 6 O at 1.83 to 2.19 Å. Those two atoms are 3.62 Å apart. Of the host's other atoms, these have drawn together: O–O from 2.79 to 1.46 Å. Its largest moments, in μB, are 0.84 on O, 0.64 on O and 0.32 on O.", "energy_eV": {"HSE06": 27028.322}, "of_which_Kumagai_Oba_correction_eV": -0.442, "nearest_atoms": ["Mg 1.39 1.17 0.03", "Ti -1.39 -1.17 -0.03", "O -2.27 -2.67 -0.58", "O -0.41 0.16 -1.02", "O -2.18 -0.10 1.39", "O 0.30 -2.12 -0.54", "O -0.81 -1.79 1.79", "O 2.36 -0.17 -1.12", "O 0.43 0.99 1.81", "O 2.93 2.34 -0.61", "O 0.34 2.85 -0.55", "O -3.00 -0.09 -1.06", "O 1.44 1.99 2.13", "O 2.60 -0.15 1.51"], "next_state_found": {"method": "HSE06", "higher_by_eV": {"HSE06": 0.09}, "net_spin_μB": 2, "structure": "One Mg lies on a 7-fold site of Hf, with 7 O at 2.00 to 2.30 Å. One Ti lies on a 7-fold site of Hf, with 6 O at 1.82 to 2.31 Å. Those two atoms are 3.51 Å apart. Of the host's other atoms, these have drawn together: O–O from 2.79 to 1.46 Å. Its largest moments, in μB, are 0.88 on O and 0.85 on O."}}, {"method": "HSE06", "charge": 1, "stable_for_fermi_levels_eV": [0.47, 0.78], "net_spin_μB": 1, "structure": "One Mg lies on a 7-fold site of Hf, with 7 O at 2.01 to 2.32 Å. One Ti lies on a 7-fold site of Hf, with 6 O at 1.82 to 2.36 Å. Those two atoms are 3.62 Å apart. Of the host's other atoms, these have drawn together: O–O from 2.79 to 1.46 Å. Its largest moments, in μB, are 0.83 on O.", "energy_eV": {"HSE06": 27028.796}, "of_which_Kumagai_Oba_correction_eV": -0.303, "nearest_atoms": ["Mg 1.38 1.18 -0.04", "Ti -1.38 -1.18 0.04", "O -2.25 -2.63 -0.61", "O -0.44 0.15 -1.03", "O -0.78 -1.87 1.78", "O -2.37 0.07 1.23", "O 2.36 -0.15 -1.19", "O 0.40 0.98 1.71", "O 0.32 -2.11 -0.60", "O 2.92 2.35 -0.68", "O 0.34 2.88 -0.62", "O 1.41 1.98 2.06", "O 2.58 -0.15 1.42", "O -3.04 -0.04 -1.20"], "next_state_found": {"method": "HSE06", "higher_by_eV": {"HSE06": 0.16}, "net_spin_μB": 1, "structure": "One Mg lies on a 7-fold site of Hf, with 7 O at 2.00 to 2.52 Å. One Ti lies on a 7-fold site of Hf, with 6 O at 1.82 to 2.35 Å. Those two atoms are 3.54 Å apart. Of the host's other atoms, these have drawn together: O–O from 2.79 to 1.46 Å. Its largest moments, in μB, are 0.78 on O and 0.13 on O."}}, {"method": "HSE06", "charge": 0, "stable_for_fermi_levels_eV": [0.78, 1.13], "net_spin_μB": 0, "structure": "One Mg lies on a 7-fold site of Hf, with 7 O at 2.00 to 2.57 Å. One Ti lies on a 7-fold site of Hf, with 6 O at 1.82 to 2.36 Å. Those two atoms are 3.68 Å apart. Of the host's other atoms, these have drawn together: O–O from 2.79 to 1.46 Å.", "energy_eV": {"HSE06": 27029.572}, "of_which_Kumagai_Oba_correction_eV": 0, "nearest_atoms": ["Mg 1.34 1.26 -0.08", "Ti -1.34 -1.26 0.08", "O -2.20 -2.72 -0.57", "O -0.41 0.07 -0.98", "O -0.72 -1.94 1.82", "O 0.37 2.93 -0.61", "O -2.35 -0.02 1.28", "O 0.47 0.90 1.72", "O 0.37 -2.20 -0.56", "O 3.02 2.29 -0.67", "O 2.38 -0.18 -1.13", "O 1.48 1.89 2.10", "O -3.00 -0.14 -1.15", "O 2.66 -0.26 1.50"], "next_state_found": {"method": "HSE06", "higher_by_eV": {"HSE06": 0.1}, "net_spin_μB": 0, "structure": "One O lies between the sites, with 1 O at 1.44 Å, 1 Ti at 2.01 Å and 1 Zr at 2.16 Å. One Mg lies on a 7-fold site of Hf, with 6 O at 2.04 to 2.27 Å. One Ti lies 0.33 Å from a 7-fold site of Hf, with 7 O at 1.82 to 2.52 Å. A 4-fold site of O is empty, 1.32 Å from the O, 4.57 Å from the Mg and 2.43 Å from the Ti. Of the host's other atoms, these have drawn together: Zr–O from 3.23 to 2.54 Å."}}, {"method": "HSE06", "charge": -1, "stable_for_fermi_levels_eV": null, "net_spin_μB": 1, "structure": "One Mg lies on a 7-fold site of Hf, with 7 O at 2.08 to 2.53 Å. One Ti lies on a 7-fold site of Hf, with 7 O at 1.78 to 2.57 Å. Those two atoms are 3.72 Å apart. Its largest moments, in μB, are 0.87 on O.", "energy_eV": {"HSE06": 27030.777}, "of_which_Kumagai_Oba_correction_eV": 0.418}, {"method": "HSE06", "charge": -2, "stable_for_fermi_levels_eV": [1.13, 4.12], "net_spin_μB": 0, "structure": "One Mg lies on a 7-fold site of Hf, with 7 O at 2.05 to 2.54 Å. One Ti lies on a 7-fold site of Hf, with 7 O at 1.77 to 2.57 Å. Those two atoms are 3.69 Å apart.", "energy_eV": {"HSE06": 27031.834}, "of_which_Kumagai_Oba_correction_eV": 0.957, "nearest_atoms": ["Mg -1.35 -1.26 0.04", "Ti 1.35 1.26 -0.04", "O 0.48 -0.07 -0.83", "O 1.80 0.37 1.63", "O 3.04 0.38 -0.76", "O -2.28 0.35 -0.83", "O 2.24 2.64 -1.30", "O -0.02 2.33 1.08", "O -0.81 -0.33 1.85", "O -2.77 -2.32 1.17", "O -0.28 -2.62 -1.35", "O -0.08 -2.71 1.22", "O 2.57 2.73 1.21", "O -3.06 -2.44 -1.43", "O -0.42 2.48 -1.44"], "next_state_found": {"method": "HSE06", "higher_by_eV": {"HSE06": 0.08}, "net_spin_μB": 0, "structure": "One Mg lies on a 7-fold site of Hf, with 6 O at 2.07 to 2.25 Å. One Ti lies on a 7-fold site of Hf, with 7 O at 1.90 to 2.67 Å. Those two atoms are 3.61 Å apart."}}, {"method": "HSE06", "charge": -3, "stable_for_fermi_levels_eV": [4.12, 5.38], "net_spin_μB": 1, "structure": "One Ti lies on a 7-fold site of Hf, with 7 O at 2.01 to 2.52 Å. One Mg lies on a 7-fold site of Hf, with 7 O at 2.05 to 2.55 Å. Those two atoms are 3.61 Å apart. Its largest moments, in μB, are 0.90 on Ti.", "energy_eV": {"HSE06": 27035.949}, "of_which_Kumagai_Oba_correction_eV": 1.612, "nearest_atoms": ["Ti -1.28 1.28 -0.01", "Mg 1.28 -1.28 0.01", "O -0.87 0.38 1.74", "O 0.28 0.28 -0.89", "O -2.31 -0.31 -0.82", "O 1.80 -0.32 1.82", "O -0.16 -2.34 1.15", "O -0.35 2.71 -1.32", "O 2.99 -0.29 -0.87", "O -2.78 2.33 1.16", "O -0.12 2.72 1.20", "O 2.52 -2.73 1.20", "O 2.34 -2.76 -1.38", "O -3.04 2.41 -1.41", "O -0.44 -2.48 -1.45"], "next_state_found": {"method": "HSE06", "higher_by_eV": {"HSE06": 0.19}, "net_spin_μB": 1, "structure": "One Mg lies on a 7-fold site of Hf, with 7 O at 2.09 to 2.56 Å. One Ti lies on a 7-fold site of Hf, with 7 O at 2.06 to 2.27 Å. Those two atoms are 3.48 Å apart. Its largest moments, in μB, are 0.90 on Ti."}}, {"method": "HSE06", "charge": -4, "stable_for_fermi_levels_eV": [5.38, 5.58], "net_spin_μB": 2, "structure": "One Mg lies on a 7-fold site of Hf, with 7 O at 2.02 to 2.59 Å. One Ti lies on a 7-fold site of Hf, with 7 O at 2.15 to 2.44 Å. Those two atoms are 3.70 Å apart. Its largest moments, in μB, are 1.61 on Ti.", "energy_eV": {"HSE06": 27041.327}, "of_which_Kumagai_Oba_correction_eV": 2.432, "nearest_atoms": ["Mg 1.31 -1.31 0.03", "Ti -1.31 1.31 -0.03", "O 0.32 0.16 -0.95", "O 1.83 -0.35 1.83", "O -0.14 -2.38 1.16", "O -2.33 -0.40 -0.81", "O 3.04 -0.34 -0.84", "O -0.82 0.33 1.86", "O -2.82 2.32 1.20", "O 2.54 -2.76 1.21", "O -0.23 2.77 -1.35", "O -0.11 2.75 1.25", "O 2.36 -2.79 -1.37", "O -3.01 2.39 -1.40", "O -0.44 -2.54 -1.44"]}, {"method": "HSE06", "charge": -5, "stable_for_fermi_levels_eV": null, "net_spin_μB": 1, "structure": "One Mg lies on a 7-fold site of Hf, with 7 O at 2.06 to 2.61 Å. One Ti lies on a 7-fold site of Hf, with 7 O at 2.10 to 2.39 Å. Those two atoms are 3.72 Å apart. Of the host's other atoms, these have drawn together: Zr–O from 3.23 to 2.41 Å. Its largest moments, in μB, are 1.54 on Ti, -0.28 on Zr and -0.25 on Zr.", "energy_eV": {"HSE06": 27047.241}, "of_which_Kumagai_Oba_correction_eV": 3.261}, {"method": "HSE06", "charge": -6, "stable_for_fermi_levels_eV": null, "net_spin_μB": 2, "structure": "One Ti lies on a 7-fold site of Hf, with 7 O at 2.09 to 2.38 Å. One Mg lies on a 7-fold site of Hf, with 7 O at 2.09 to 2.47 Å. Those two atoms are 3.69 Å apart. Of the host's other atoms, these have drawn together: Zr–O from 3.23 to 2.41 Å and O–Zr from 3.45 to 2.37 Å. Of the host's other atoms, these have drawn apart: Zr–O from 2.26 to 2.99 Å and Zr–O from 2.15 to 2.90 Å. Its largest moments, in μB, are 1.39 on Ti and 0.21 on Zr.", "energy_eV": {"HSE06": 27053.142}, "of_which_Kumagai_Oba_correction_eV": 4.156}], "search": {"charges_tried": [-6, -5, -4, -3, -2, -1, 0, 1, 2], "r2SCAN_relaxations_in_the_small_cell": 477, "r2SCAN_relaxations_in_the_main_cell": 72, "HSE06_relaxations": 58}, "host_crystal": {"lattice": "relaxed in r²SCAN", "primitive_cell_Å": ["0.0000 5.0513 0.0000", "-0.0078 0.0000 5.0786", "5.2656 0.0000 -0.0080"], "atoms_Å": ["Hf 0.1747 1.1744 0.0010", "Zr 5.1052 3.8692 2.5347", "Zr 2.4724 1.1821 2.5387", "Hf 2.8075 3.8769 -0.0031", "O 0.6838 2.1651 1.8207", "O 4.5383 2.8609 4.3656", "O 1.9054 2.1904 4.3696", "O 3.3166 2.8862 1.8166", "O 1.2180 4.8622 3.8199", "O 4.0558 0.1906 1.2611", "O 1.4230 4.8608 1.2651", "O 3.8508 0.1891 3.8159"], "static_permittivity_in_r2SCAN_xx_yy_zz": [20.5, 25.8, 24.5], "supercells": {"small": {"atoms": 96, "nearest_image_Å": 10.5}, "main": {"atoms": 144, "nearest_image_Å": 12.5, "matrix": [[-2, 1, -1], [1, -2, -1], [-1, -2, 1]], "k_point": [0.188, 0.187, -0.25]}, "large": {"atoms": 312, "nearest_image_Å": 16}}}, "notes_on_the_results": {"notes_with_values_in_HSE06_unless_they_name_another_method": ["Mg_Hf–Ti_Hf(+2) has more bonds between the host's anions than at -2, so its further holes may be held by the rearranged host as much as by the defect.", "Mg_Hf–Ti_Hf(+1) has more bonds between the host's anions than at -2, so its further holes may be held by the rearranged host as much as by the defect.", "Mg_Hf–Ti_Hf(+1) has a state in which atoms of the host have joined or left their sites to take the further holes, which isn't counted. It would lie under the less positive charges for a Fermi level below 1.06 eV. The state that is given lies 0.29 eV above it.", "Mg_Hf–Ti_Hf(+2) has a state in which atoms of the host have joined or left their sites to take the further holes, which isn't counted. It would lie under the less positive charges for a Fermi level below 1.13 eV. The state that is given lies 1.00 eV above it.", "Mg_Hf(+1) has more of the host's atoms off their sites than at -2, so its further carriers may be held by the rearranged host as much as by the defect.", "Mg_Hf(+1) wasn't searched in full, and its shape wasn't carried to further charges or to pairs, so a pair's binding against it may be too weak.", "Mg_Hf(0) has more of the host's atoms off their sites than at -2, so its further carriers may be held by the rearranged host as much as by the defect.", "Mg_Hf(+2) has a state in which atoms of the host have joined or left their sites to take the further holes, which isn't counted. It would lie under the less positive charges for a Fermi level below 1.08 eV.", "Ti_Hf(+2) has a state in which atoms of the host have joined or left their sites to take the further holes, which isn't counted. It would lie under the less positive charges for a Fermi level below 1.00 eV. The state that is given lies 1.04 eV above it.", "Ti_Hf(+3) has a state in which atoms of the host have joined or left their sites to take the further holes, which isn't counted. It would lie under the less positive charges for a Fermi level below 0.73 eV.", "In HSE06 the host traps a hole by itself, 0.34 eV from the band's edge, so a further one that a defect holds no more than 0.05 eV deeper isn't counted."]}, "run_times": ["search of many r²SCAN relaxations, four at a time, in the small cell, 12 runs (96 atoms): 1,537 to 3,674 s each on 16 vCPUs (AMD EPYC, Intel Xeon).", "r²SCAN relaxation, in the main cell, 73 runs: 70 to 493 s each on 8 vCPUs (AMD EPYC, Intel Xeon).", "HSE06 band edges, in the primitive cell (12 atoms): 27 s on 32 vCPUs (AMD EPYC).", "r²SCAN band edges, in the primitive cell, 2 runs (12 atoms): 9 to 48 s each on 32 vCPUs (AMD EPYC).", "HSE06 relaxation, in the main cell, 59 runs: 7 to 37 s each on one H100.", "r²SCAN relaxation, in the large cell: 78 s on 32 vCPUs (AMD EPYC).", "r²SCAN relaxation, in the large cell, 6 runs: 7 to 15 s each on one H100.", "PBE0 relaxation, in the main cell, 7 runs: 6 to 14 s each on one H100.", "PBE0 band edges, in the primitive cell (12 atoms): 24 s on 32 vCPUs (AMD EPYC)."]}